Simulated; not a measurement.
{"formula": "Ni3ZnGa2", "space_group": "P4/mmm", "property": "optical response and colour of a metal", "method": {"name": "r²SCAN", "program": "dft", "known_error": "In our tests on 21 metals, its reflectance near 633 nm missed the measured one by 4 percentage points in the median, but by 19 to 28 in copper, TiN and AuAl₂, and in an earlier test by 38 in VN."}, "notes": ["The spectrum is that of independent particles, without local fields or spin–orbit coupling. The free electrons' damping isn't calculated, but taken as 0.1 eV. The transitions between bands are smeared by 0.1 eV, and their lifetimes, which would smooth peaks and dips, are left out.", "A reflectance is a flat surface's at normal incidence, and the colour is that of its mirror reflection in daylight. They and ε are means over polarisations. The film is free-standing and has that mean ε, and the sunlight is AM1.5G. The sphere is far smaller than the wavelength, and a value for a range is a mean over photon energy.", "The lowest plasmon is taken as the first energy at which ε₁ rises through zero with an ε₂ under 2, or under 5 if that zero is sharp. The strongest peak of energy loss can lie far higher. Over 8 eV ε₁ often grazes zero, so the plasmon can be many eV wide, and another zero could have counted. Its energy hasn't been tested against measurement."], "structure": {"cell": {"a": 2.874, "c": 8.578}, "sites": [["Ni", "1a", 0, 0, 0], ["Ni", "2g", 0, 0, 0.3291], ["Zn", "1d", 0.5, 0.5, 0.5], ["Ga", "2h", 0.5, 0.5, 0.1687]], "relaxed_in": "r²SCAN", "starting_structure": "a calculated one from the Alexandria database"}, "values": {"unscreened_plasma_energy_of_free_electrons_eV": 6.63, "least_unscreened_plasma_energy_over_polarisations_eV": 6.42, "polarisation_of_plasmon_and_onset": "none, as they are those of the mean ε", "lowest_plasmon_eV": 15.4, "interband_onset_eV": null, "reflectance_percent": {"450 nm": 38, "550 nm": 43, "633 nm": 50, "650 nm": 52}, "permittivity_at_633_nm": {"ε1": -3.3, "ε2": 9.6}, "interband_ε2": {"0.5 eV": 29, "0.75 eV": 9.5, "1 eV": 6.2, "1.25 eV": 7.2, "1.5 eV": 8.8, "2 eV": 9.0, "3 eV": 7.7, "5 eV": 8.5}, "plasmonic_quality_−ε1/ε2_at_633_nm": 0.34, "colour_CIELAB": {"L*": 72, "a*": 3, "b*": 7, "C*": 8}, "sunlight_absorbed_by_an_opaque_piece_percent": 38, "daylight_through_a_10_nm_film_percent": 42, "width_of_hyperbolic_range_eV": 0.0, "absorption_of_a_small_sphere_in_water_um2_per_um3": {"400 to 700 nm": 25, "700 to 1350 nm": 7.6}, "mean_interband_ε2_from_800_to_2500_nm": 9.8}, "ground_state": {"method": "r²SCAN", "program": "dft", "energy_above_hull_meV_per_atom": 25, "magnetic_order": "none"}, "notes_on_the_results": {"notes": ["The free electrons' plasma energy is 6.63 eV (6.7 across c and 6.4 along c). The mean ε₁ first rises through zero at 2.51 eV, but with an ε₂ of 8.9 that is too damped to count as a plasmon. The lowest zero that is sharp, or has little loss, is the plasmon at 15.40 eV.", "Up to 8 eV, the mean ε₂ of the transitions between bands has local peaks of 9.7 at 1.7 eV, 17 at 4.4 eV and 13 at 6.0 eV. It is already over 1 at 0.3 eV, the lowest energy that is looked at, so no onset is given. A clear window, in which it stays under 1 just above the plasmon, is looked for only where the plasmon lies under 5 eV.", "Between 0.5 and 5 eV, a small sphere of it in water absorbs with its most prominent peak at 3.08 eV, where its cross-section for each volume is 31 μm² per μm³ and ε is 0.92 + 7.3i for the polarisation that absorbs most. By 5 eV that cross-section has risen further, to 53. The sphere's plasmon needs ε₁ near −3.5 and a small ε₂.", "From 4.34 eV to 4.57 eV, ε₁ is negative for one polarisation and positive for another, and that is the widest of several such stretches. But to count as hyperbolic it has to be larger in size than ε₂ in both, and no such range is 0.05 eV wide. Within that stretch it comes nearest at 4.46 eV, where ε is 3.6 + 17i across c and −2.9 + 14i along c."]}, "run_times": {"this_property": ["r²SCAN single point with independent-particle optics (6 atoms, 864 k-points, 39 empty bands): 14 min on 4 vCPUs (Intel Xeon)."]}}